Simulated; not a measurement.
{"formula": "Sc2Ni3Al5", "space_group": "Cmc2_1", "property": "relaxed structure and formation energy", "method": {"name": "r²SCAN", "program": "dft", "known_error": "On alloys and other crystals with few anions or none in our tests, it missed measured formation enthalpies by 0.05 eV per atom and volumes by 1.5% on average. Its competing phases and elements may have used any of our builds. Put on one zero, their energies agreed within 0.13 meV per atom in nine of ten, but about one magnetic run in fifty ended in another state."}, "notes": ["A learned potential took the relaxation's first steps, and DFT finished it. No distortion of lower symmetry was looked for, except any that an order of spins or orbitals brings, so the crystal may be unstable against one.", "The hull is built from a list of measured and predicted phases of these elements, in the same method. Most of those were relaxed by a learned potential and then loosely by DFT, which in a few left the potential's cell as it was.", "In our tests the cohesive energies of 22 transition metals missed by 0.4 eV per atom on average, and a compound carries its elements' errors in proportion.", "The states at the Fermi level are averaged over about 0.1 eV.", "A label such as Sc1 counts that element's sites, in the structure's order.", "The formation energy is relative to hcp Sc (ferromagnetic in r²SCAN, unlike the real metal; the moments lower that metal by about 40 meV per Sc atom), ferromagnetic fcc Ni and fcc Al.", "Our list of phases has no other structure of this formula, so none was compared."], "values": {"formation_energy_eV_per_atom": -0.611, "energy_above_hull_meV_per_atom": 73, "cohesive_energy_eV_per_atom": 4.61, "band_gap_eV": 0.0, "states_at_fermi_level_per_eV_per_atom": 0.45, "unenhanced_sommerfeld_coefficient_mJ_per_K2_per_mol_of_atoms": 1.05, "density_g_per_cm3": 4.41, "volume_Å3_per_atom": 15.09, "magnetic_order": "none", "dimensions_of_bonding": 3, "is_polar": true, "nearest_neighbours_Å": {"Ni–Al": 2.37, "Sc–Ni": 2.61}, "neighbours": {"Sc1": "5 Ni (1 at 2.61, 2 at 2.74 and 2 at 2.91 Å), 8 Al at 2.91 to 3.24 Å and 2 Sc at 3.28 Å", "Sc2": "4 Ni (2 at 2.83 and 2 at 3.12 Å) and 10 Al at 2.85 to 3.14 Å", "Ni1": "6 Al (1 at 2.44, 3 at 2.45 and 2 at 2.68 Å) and 3 Sc (1 at 2.61 and 2 at 2.83 Å)", "Ni2": "7 Al at 2.37 to 2.45 Å and 2 Sc at 3.12 Å", "Ni3": "5 Al (2 at 2.42, 1 at 2.47 and 2 at 2.50 Å) and 4 Sc (2 at 2.74 and 2 at 2.91 Å)", "Al1": "3 Ni (2 at 2.42 and 1 at 2.44 Å), 5 Al (1 at 2.81, 2 at 2.97 and 2 at 3.01 Å) and 4 Sc (1 at 2.93, 1 at 2.94 and 2 at 2.99 Å)", "Al2": "4 Ni (1 at 2.41 and 3 at 2.45 Å), 5 Al (1 at 2.58, 2 at 2.84 and 2 at 2.97 Å) and 3 Sc (2 at 2.89 and 1 at 3.08 Å)", "Al3": "3 Ni (1 at 2.37 and 2 at 2.40 Å), 4 Al (1 at 2.58, 1 at 2.81 and 2 at 2.84 Å) and 3 Sc (2 at 2.85 and 1 at 3.02 Å)", "Al4": "4 Ni (1 at 2.40, 1 at 2.50 and 2 at 2.68 Å), 5 Al (1 at 2.80, 2 at 2.97 and 2 at 3.01 Å) and 1 Sc at 3.14 Å", "Al5": "4 Ni (2 at 2.45, 1 at 2.47 and 1 at 2.50 Å), 3 Al (1 at 2.80 and 2 at 2.97 Å) and 5 Sc (2 at 2.91, 1 at 2.94 and 2 at 2.99 Å)"}, "shortest_distances_of_other_pairs_Å": {"Ni–Ni": 3.82}, "lowest_mixture_of_other_formulas": [{"formula": "ScNiAl2", "space_group": "Cmcm", "share_of_atoms": 0.8, "formation_energy_eV_per_atom": -0.686, "structure_is_from": "the Materials Project"}, {"formula": "NiAl", "space_group": "Pm-3m", "share_of_atoms": 0.2, "formation_energy_eV_per_atom": -0.676, "structure_is_from": "the Materials Project"}], "energy_above_that_mixture_meV_per_atom": 73}, "structure": {"cell": {"a": 4.038, "b": 23.881, "c": 6.26}, "sites": [["Sc", "4a", 0, 0.0207, 0], ["Sc", "4a", 0, 0.3259, 0.0595], ["Ni", "4a", 0, 0.1089, 0.7536], ["Ni", "4a", 0, 0.2736, 0.5733], ["Ni", "4a", 0, 0.4541, 0.7807], ["Al", "4a", 0, 0.0972, 0.3662], ["Al", "4a", 0, 0.2074, 0.8635], ["Al", "4a", 0, 0.2126, 0.2746], ["Al", "4a", 0, 0.3734, 0.5267], ["Al", "4a", 0, 0.4453, 0.1731]], "relaxed_in": "r²SCAN", "before_relaxation": {"source": "a calculated one from the Alexandria database", "space_group": "Cmc2_1", "cell": {"a": 4.064, "b": 24.047, "c": 6.302}, "sites": [["Sc", "4a", 0, 0.0203, 0], ["Sc", "4a", 0, 0.3258, 0.055], ["Ni", "4a", 0, 0.1087, 0.7524], ["Ni", "4a", 0, 0.2736, 0.567], ["Ni", "4a", 0, 0.4542, 0.7792], ["Al", "4a", 0, 0.0977, 0.3631], ["Al", "4a", 0, 0.2075, 0.8574], ["Al", "4a", 0, 0.2119, 0.2695], ["Al", "4a", 0, 0.3736, 0.5247], ["Al", "4a", 0, 0.4454, 0.1735]]}}, "notes_on_the_results": {"notes": ["No lower state came from starting with parallel or opposed spins."]}, "run_times": {"relaxation_and_ground_state": ["The learned potential PET-OMat, first guess at the structure, which DFT may not use (20 atoms): 8 s on 4 vCPUs (AMD EPYC).", "r²SCAN single point, 2 runs (20 atoms): 40 s (120 k-points, light settings) and 42 s (36 k-points, spin-polarised) on 4 vCPUs (Intel Xeon).", "r²SCAN single point, 10 runs: from 7 s (20 atoms, 192 k-points, light settings) to 1.9 min (40 atoms, 96 k-points, spin-polarised, light settings) on 16 vCPUs, summing to 6.3 min.", "r²SCAN relaxation, 2 runs (20 atoms): 14 s (336 k-points, 3 steps) and 15 s (120 k-points, 5 steps) on 16 vCPUs (AMD EPYC).", "r²SCAN single point with band energies (20 atoms, 160 k-points, bands at 186 k-points): 28 s on 16 vCPUs (Intel Xeon).", "Together these used 2.0 vCPU-hours."]}}